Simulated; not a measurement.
{"formula": "AgGaCr2O8·2H2O", "space_group": "P-1", "property": "refractive index and optical absorption", "method": {"name": "r²SCAN by independent particles, moved to HSE06's gap, without excitons, local fields, phonons or spin–orbit coupling", "program": "dft", "known_error": "In our tests on 54 crystals with direct gaps over 1.2 eV, it missed the refractive index measured below the gap by 3% on average, while Abbe numbers were about a quarter too high, and absorption near the edge was often only half the measured."}, "notes": ["The chromate ion also absorbs light below this gap, by an excitation within the ion, so the gap is no edge of absorption. The onsets and the Abbe number are then too high, and the index too low.", "The onsets share the error of HSE06's gap. We have no test on chromates, and in our tests on 35 oxides of other early transition metals with wide gaps, HSE06 lay 1.0 eV above the measured edge of absorption on average.", "Coordinates of k are in the reciprocal axes of the conventional cell.", "The remaining notes are on the crystal's structure and ground state.", "The gap in r²SCAN is typically 20 to 30% too narrow, by our tests."], "values": {"refractive_index_at_long_wavelengths": 2.13, "electronic_permittivity": 4.52, "refractive_index_at_589_nm": 2.26, "refractive_index_at_589_nm_by_polarisation": {"at 35° from c": 2.18, "at 34° from a": 2.24, "at 49° from b": 2.35}, "birefringence_at_long_wavelengths": 0.102, "birefringence_at_589_nm": 0.169, "abbe_number": null, "onset_of_direct_absorption_at_1_per_μm_eV": 2.82, "onset_above_band_gap_eV": 0.14, "onset_of_direct_absorption_at_10_per_μm_eV": 2.98, "direct_absorption_at_589_nm_per_μm": 0, "efficiency_of_an_ideal_solar_cell_0.5_μm_thick_by_direct_absorption_percent": 6.7}, "structure": {"cell": {"a": 5.423, "b": 5.892, "c": 7.229, "alpha": 111.58, "beta": 90.4, "gamma": 116.31}, "sites": [["Ag", "1a", 0, 0, 0], ["Ga", "1b", 0, 0, 0.5], ["Cr", "2i", 0.4036, 0.7718, 0.1964], ["O", "2i", 0.1694, 0.3977, 0.5665], ["O", "2i", 0.2401, 0.0713, 0.7417], ["O", "2i", 0.2721, 0.486, 0.2281], ["O", "2i", 0.2837, 0.9813, 0.3377], ["O", "2i", 0.3138, 0.7028, 0.9624], ["H", "2i", 0.2358, 0.4702, 0.464], ["H", "2i", 0.2551, 0.5367, 0.7072]], "relaxed_in": "r²SCAN", "starting_structure": "a calculated one from the Open Quantum Materials Database"}, "ground_state": {"method": "r²SCAN", "program": "dft", "energy_above_hull_meV_per_atom": 0, "magnetic_order": "none"}, "notes_on_the_results": {"notes": ["Every transition is moved up by 1.15 eV, which makes the least direct gap 2.72 eV, as in HSE06. The band gap in HSE06 is 2.69 eV, and without phonons nothing is absorbed between the two.", "The transition across r²SCAN's least direct gap, at the zone-boundary point k = (0.5, 0, 0), is forbidden or nearly so: its Kane energy 2|p|²/m is under 0.01 eV. The first transition at that point whose mean Kane energy is 1 eV or more lies 2.19 eV higher.", "Some polarisation reaches 1 per μm at 2.77 eV, and at 2.94 eV all of them do, a spread of 0.16 eV. The first polarisation lies at 57° from a and the last nearly perpendicular to the ab plane, 75° apart.", "Up to 10 eV, the mean ε₂, smoothed by 0.1 eV, has 6 peaks, of which the lowest in energy and the most prominent are 2.6 at 3.2 eV, 6.4 at 5.0 eV, 4.0 at 6.9 eV and 4.8 at 8.0 eV.", "The mean index rises by 0.1472 from 656 to 486 nm, for an Abbe number of 8.5, which doesn't count, since the crystal absorbs at or near those wavelengths.", "Sunlight (AM1.5G) offers 4.1 mA/cm² above the band gap of 2.69 eV, of which a film 500 nm thick on a mirror, with no reflection at its front, absorbs 3.1. With only the radiative loss of a perfect absorber with that gap, a film's efficiency would be 6.7%."]}, "run_times": {"this_property": ["HSE06 single point with band energies (18 atoms, 60 k-points, bands at 6 k-points): 16 s on 16 vCPUs (AMD EPYC).", "r²SCAN single point with independent-particle optics (18 atoms, 100 k-points, 118 bands, k·p interpolation between the k-points): 18 s on 16 vCPUs (AMD EPYC).", "r²SCAN single point with independent-particle optics (18 atoms, 100 k-points, 1 k-point for the optics, 35 empty bands): 11 s on 16 vCPUs (AMD EPYC).", "Together these used 12 vCPU-minutes."]}}